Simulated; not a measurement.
{"formula": "PtTeSe4", "space_group": "C2/m", "property": "point defect", "of": {"defect": "N on Se's site", "site": ["Se", "4i", 0.1329, 0, 0.3474]}, "method": {"name": "r²SCAN+rVV10 supercell at one k-point, searched from several starting structures in PBEsol, corrected for its size, and set against HSE06's band edges", "program": "VASP 6.6.1, with our DFT code for the band edges and the permittivity, and pydefect 0.10.1 for the correction", "known_error": "Twenty-four acceptors' levels were 0.26 eV from measured ones on average, and mostly too deep; formation energies were 0.5 eV off for Schottky and Frenkel pairs, nearly all in halides, and a like calculation of neutral oxygen vacancies was 0.8 eV off."}, "notes": ["Charges from +1 to −1 were calculated, in a supercell of 48 atoms whose images lie 10.1 Å apart. There, at one mean-value k-point, away from Γ, VASP relaxed ten defect structures with PBEsol, and then, with r²SCAN+rVV10, the best at each charge that the defect held. A relaxation stops, often at its first step in the second functional, once it is predicted to gain under 4 meV more in the first or 8 meV in the second, and that gain is counted. One that runs out of steps may have up to 50 meV left. The size correction (after Kumagai and Oba) uses a static permittivity of 13 to 63 by axis, from our DFT code's perturbation theory with r²SCAN. That functional gives this crystal a direct gap of only 0.40 eV, so the permittivity is a rough one, from a coarse k-mesh that avoids the points of high symmetry. Of two sites it is on the one that is lowest at a charge of −1, by 0.68 eV in PBEsol. Its other charges were started only there, and on another site its levels may differ.", "This method can miss carriers that trap themselves on low-spin Co in its oxides, so it may miss one on Pt here, and a shallow level may in truth be deep.", "Only the nearest neighbours are listed, so longer bonds may be left out.", "The remaining notes are on the crystal's structure and ground state.", "Without spin–orbit coupling, a narrow gap in r²SCAN+rVV10 of a compound of Sb, Te, Hg or Tl can be too wide as well as too narrow."], "caution": "Some of these results are doubtful; see the notes after them.", "structure": {"cell": {"a": 12.075, "b": 3.797, "c": 6.588, "beta": 101.02}, "sites": [["Pt", "2a", 0, 0, 0], ["Te", "2d", 0, 0.5, 0.5], ["Se", "4i", 0.1329, 0, 0.3474], ["Se", "4i", 0.3791, 0, 0.0923]], "relaxed_in": "r²SCAN+rVV10", "starting_structure": "a calculated one from the Open Quantum Materials Database"}, "values": {"host_band_gap_eV": 0.43, "stable_charges": [0, -1], "transition_levels": [{"charges": "0/-1", "above_valence_band_eV": 0.01, "below_conduction_band_eV": 0.42, "kind": "shallow acceptor"}], "formation_energy_with_fermi_level_at_valence_band_top_eV": {"0": 3.38, "-1": 3.38}, "formation_energy_with_fermi_level_in_mid_gap_eV": 3.17, "growth_for_these_energies": {"favours_the_defect": "most", "chemical_potentials_from_elements_at_0_K_eV": {"N": -1.03, "Se": -0.02}, "in_equilibrium_with": ["the phases into which the crystal would decompose, in its place", "N₂ gas at 1000 K and 1 bar", "elemental Te", "solid TeSe₂ from the Materials Project"]}}, "ground_state": {"method": "r²SCAN+rVV10", "program": "our DFT code", "energy_above_hull_meV_per_atom": 63, "magnetic_order": "none"}, "notes_on_the_results": {"notes": ["Aligned by the mean electrostatic potential, HSE06's valence-band top lies 0.12 eV below r²SCAN+rVV10's, and its conduction-band bottom 0.20 eV above r²SCAN+rVV10's, whose gap is 0.11 eV with the supercell's settings. These values leave out spin–orbit coupling, which widens the ground state's gap by 0.02 eV. Unless it is said below, a deep level stays put while those edges move, so its depth changes by that edge's shift.", "The level (0/−1) is shallow: no deeper state of its hole was found by a search that began in PBEsol, and a hydrogen-like model with a calculated band mass of 0.44 free-electron masses binds it by under 0.01 eV.", "At a charge of −1, it has 2 Te at 2.10 Å and 1 Pt at 2.13 Å, where Se had 1 Pt at 2.53 Å and 2 Te at 2.79 Å, and lies 0.8 Å off the site.", "These energies put the crystal 63 meV per atom above its competing phases of other formulas, so it is taken as level with them, which narrows the chemical potentials' range or fixes them.", "With the Fermi level at the valence-band top, the formation energy is 3.77 eV at a charge of +1. By these runs that charge is never stable, and in a larger cell the defect may not keep it.", "N₂ is taken as no richer than at 1000 K and 1 bar, and all else is at 0 K. No growth is in equilibrium with so unstable a crystal. Its own atoms' chemical potentials are on average 0.06 eV higher than those that are used, and one element's may be many times that, which would shift the formation energies, but not the levels.", "The remaining notes are on the crystal's structure and ground state.", "The crystal's relaxation began in space group P-1 with 6 atoms in the primitive cell, and ended within 0.03 Å of the higher symmetry of space group C2/m."]}, "run_times": {"this_property": ["Our DFT code, r²SCAN single point, 2 runs (6 atoms): 6 s (72 k-points) and 15 s (288 k-points) on 4 vCPUs (AMD EPYC).", "Our DFT code, r²SCAN single point with band energies (6 atoms, 160 k-points, bands at 390 k-points): 10 s on 16 vCPUs (AMD EPYC).", "Our DFT code, r²SCAN single point with band energies, 2 runs (6 atoms, 160 k-points): 14 s (bands at 91 k-points) and 14 s (bands at 90 k-points) on 4 vCPUs (AMD EPYC).", "Our DFT code, HSE06 single point with band energies, 3 runs (6 atoms, 112 k-points): from 3.0 min (bands at 9 k-points) to 4.0 min (bands at 14 k-points) on 16 vCPUs (AMD EPYC), summing to 10 min.", "Our DFT code, HSE06 single point (6 atoms, 112 k-points): 87 s on 16 vCPUs (AMD EPYC).", "Our DFT code, r²SCAN single point with band energies (6 atoms, 128 k-points, bands at 4 k-points): 10 s on 4 vCPUs (AMD EPYC).", "Our DFT code, r²SCAN DFPT permittivity and Born charges with their ground state (6 atoms, 72 k-points): 91 s on 16 vCPUs (AMD EPYC).", "Our DFT code, r²SCAN DFPT Γ-point phonons with their ground state (6 atoms, 72 k-points): 4.5 min on 16 vCPUs (AMD EPYC).", "pydefect, finite-size charge corrections, 9 runs: 2 to 3 s each on 4 vCPUs, summing to 20 s.", "Its runs, timed or not, include those on the perfect crystal, and any on an element, but not those behind its hull of competing phases."]}}